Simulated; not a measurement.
{"material": "amorphous P₁₁Se₆₂S₂₇", "nominal_atomic_percent": {"P": 11.0, "S": 27.0, "Se": 62.0}, "how_its_cells_were_made": "A learned potential (a NEP) cooled 6 melts of about 100 atoms (starting temperature 1200 K) at 0.7 K/ps, under 0.3 GPa, and another, PET-MAD, annealed them. VASP, in r²SCAN+rVV10 without spin, then relaxed each glass's atoms and volume at 0 K. The melts were cooled under a load, which was chosen to bring six trial glasses near their measured densities. So fast a quench leaves more disorder than a real glass has, and the composition may really crystallise or unmix.", "cell": "Number 1 of 6. One cell's values scatter about the glass's.", "atoms_in_the_cell": {"P": 10, "S": 26, "Se": 60}, "structure": {"method": "A learned potential's quench, last relaxed in r²SCAN+rVV10 by our DFT code.", "cubic_cell_side_angstrom": 14.211, "positions_angstrom": {"P": [[11.74, 10.48, 1.79], [12.84, 7.31, 2.26], [13.61, 1.61, 5.44], [2.58, 1.84, 10.76], [13.38, 10.6, 7.24], [12.42, 5.86, 9.31], [13.63, 4.71, 3.98], [10.84, 11.79, 5.25], [0.67, 4.41, 10.28], [7.76, 0.36, 6.09]], "S": [[6.03, 5.92, 2.26], [9.45, 7.09, 11.91], [13.79, 6.43, 5.24], [6.27, 1.08, 12.0], [6.12, 1.74, 6.08], [10.8, 4.86, 8.38], [12.09, 7.7, 9.72], [5.72, 12.17, 12.87], [13.8, 7.61, 0.61], [10.56, 0.47, 12.69], [0.15, 7.62, 3.7], [2.17, 3.66, 13.69], [0.94, 4.06, 3.01], [12.78, 4.39, 10.82], [1.43, 12.76, 3.02], [0.42, 9.11, 7.1], [13.15, 0.85, 7.14], [10.47, 9.76, 5.78], [10.4, 10.78, 0.16], [12.53, 0.5, 3.91], [12.68, 3.53, 5.43], [1.12, 2.5, 9.39], [9.73, 6.34, 5.38], [11.71, 1.76, 2.56], [12.04, 5.38, 2.7], [8.04, 6.38, 13.2]], "Se": [[3.41, 9.6, 2.79], [1.24, 10.58, 3.17], [9.48, 6.44, 7.57], [11.27, 7.52, 13.13], [6.64, 8.02, 13.91], [4.34, 3.66, 13.22], [7.49, 2.65, 13.06], [1.44, 10.52, 9.78], [7.12, 4.04, 8.15], [7.3, 4.91, 10.28], [12.08, 0.13, 11.01], [9.67, 1.55, 8.54], [10.46, 11.96, 3.0], [13.2, 13.71, 0.3], [5.43, 10.41, 11.62], [5.31, 6.85, 7.3], [1.69, 1.67, 12.88], [4.52, 0.67, 0.95], [4.71, 11.97, 5.38], [3.49, 8.07, 4.51], [10.73, 13.72, 9.26], [7.15, 11.07, 4.22], [3.27, 14.15, 10.18], [7.71, 14.19, 10.8], [5.18, 7.56, 9.5], [2.95, 8.45, 13.56], [6.29, 11.66, 0.77], [7.73, 9.97, 11.11], [1.95, 11.54, 11.83], [2.83, 7.74, 9.89], [4.44, 12.68, 1.83], [7.59, 1.93, 2.66], [13.8, 11.92, 9.02], [11.56, 9.8, 12.75], [1.18, 9.97, 13.43], [13.18, 11.71, 5.26], [9.05, 13.14, 12.45], [5.72, 2.04, 8.22], [5.43, 12.27, 7.68], [10.96, 8.47, 2.66], [7.73, 11.95, 7.83], [13.06, 1.8, 0.78], [8.58, 4.63, 4.57], [11.17, 10.29, 7.81], [2.43, 6.79, 11.98], [2.43, 0.45, 6.82], [9.75, 1.45, 6.21], [7.82, 9.78, 8.79], [8.86, 3.48, 11.4], [4.79, 9.11, 6.32], [0.23, 5.51, 8.32], [6.88, 8.03, 2.02], [7.07, 9.16, 5.48], [4.03, 3.63, 10.87], [1.68, 1.68, 4.98], [2.45, 12.38, 6.35], [1.23, 13.33, 0.89], [5.24, 2.16, 2.59], [6.33, 5.38, 4.33], [7.75, 14.1, 3.86]]}}, "density": {"method": "The volume that VASP's r²SCAN+rVV10 gave after the learned potential's quench.", "known_error": "It was about 4% under the measured density in 32 chalcogenide glasses and films.", "g_per_cm3": 3.4}, "thermal_conductivity": {"method": "Calculated by the harmonic theory of Allen and Feldman, in r²SCAN+rVV10 without spin, by our plane-wave PAW DFT code. That relaxed the cell's atoms again at its volume, to 0.003 eV/Å, and found its force constants by perturbation theory, at 300 eV and Γ. They were interpolated to 4×4×4 wavevectors, with the long-ranged forces of the Born charges. A mode's diffusivity sums its couplings to the others by the heat flux, and we gave that sum's delta function a Gaussian's standard deviation of 0.46 meV, which is four spacings of the lower half of the modes. The modes have Bose–Einstein statistics, and the structure is frozen at every temperature. Anharmonicity, the long free paths of sound waves, any electrons' heat and a film's interfaces are left out.", "known_error": "It usually reads low, and it failed its check on changes. For about 35 chalcogenide glasses and films at room temperature, it gave a median of about 0.75 of the measured value, and 0.6 to 1.15 for eight in ten. Most bulk selenides read about 0.7, as did Ge₂Sb₂Te₅, the best-measured film, while one laboratory's films and two Te-rich glasses mostly read high. It followed the changes among bulk Ge–Ga–Se glasses, but among like tellurides it did worse than assuming none. Other temperatures are unchecked, and many such glasses soften or crystallise below 600 K.", "at_300_k_w_per_m_k": 0.118, "along_x_y_and_z_at_300_k_w_per_m_k": [0.106, 0.125, 0.123], "by_temperature_w_per_m_k": {"100 K": 0.11, "150 K": 0.114, "200 K": 0.116, "250 K": 0.117, "300 K": 0.118, "400 K": 0.118, "500 K": 0.119, "600 K": 0.119}}, "dielectric_response": {"method": "Perturbation theory in r²SCAN+rVV10 by our DFT code, on one shifted k-point, with the ions' part from the harmonic modes at Γ. One soft mode can dominate that part in a cell.", "known_error": "These weren't checked against measurements, and defect levels in a quenched cell's gap can inflate them. In 99 chalcogenide cells the electronic constant was a median 6% above that of a method in VASP, and the static one 9%.", "electronic_dielectric_constant": 6.13, "static_dielectric_constant": 8.05, "mean_born_charges_e": {"P": 2.0, "S": -0.67, "Se": -0.04}}, "run_times": ["r²SCAN+rVV10 relaxation, perturbation theory with a field and Allen–Feldman sums in our DFT code (96 atoms): 1,027 s on 16 vCPUs (AMD EPYC)."]}